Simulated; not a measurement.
{"formula": "CuMn2O5", "space_group": "C2/c", "property": "orbital make-up of the electronic states", "method": {"name": "r²SCAN+U (U = 3 eV on Cu and 1.7 eV on Mn), with Löwdin's projections of the states", "program": "our DFT code", "known_error": "In our tests on eleven compounds of Cr to Ni, VASP's U, which acts on other orbitals than our DFT code's, gave the d states 1 to 9 points more of the valence edge, in one made the lowest empty state another band's, and moved the d states' centre up by up to 0.4 eV and the anion's p down by up to 0.6 in the five where those were compared, while another choice of orbitals often changes a share by 10 to 60% of itself."}, "notes": ["Our DFT code projects the states on free atoms' orbitals, made orthogonal by Löwdin's method, and our own script averages over energy, so counts and shares are approximate.", "A shell's centre is the mean energy of the middle 80% of its filled states, over all its element's atoms, and its marks are the means around their 10% and 90% points. Its count includes its share of the bonds, so a formally empty shell has one too.", "What a shell has below the lowest energy that is counted, as in the 2s bands of N, O and F, is left out, so its count can be short.", "Energies are from the valence-band top, and states are counted down to −12 eV. A shell may have gaps between its marks, so its centre is a mean and needn't be a level. Weight in a distant band can pull a mark far out, and the centre too.", "The U lowers the filled states of the shell that it acts on and raises the empty ones, so these figures depend on its size.", "The shares of the highest filled and the lowest empty state are means over any states that are degenerate with them. Those within 0.3 eV can differ, since a flatter band nearby can outweigh that state.", "The rest of the states lies in shells that aren't named, such as most elements' outer s, or in no orbital, as between the atoms. Most metals' empty p shells aren't projected on, so their neighbours' counts and shares take in part of that weight.", "The remaining notes are on the crystal's structure and ground state.", "In our tests on ten oxides and oxychlorides of divalent Cu, the gap in r²SCAN with a U missed measured ones by 0.4 eV on average, and was from 1.0 too narrow to 0.4 too wide.", "r²SCAN+U can choose the wrong magnetic order, or give one to a crystal that really has none.", "Where Cu is beyond divalent, the gap and the moments can be false: r²SCAN with a U gave both to LaCuO₃, whose films are paramagnetic metals (Wang et al., arXiv:2504.07369, 2025)."], "caution": "The crystal's structure or ground state is in some doubt; see the notes after the results.", "structure": {"cell": {"a": 10.372, "b": 4.804, "c": 6.82, "beta": 114.51}, "sites": [["Cu", "4a", 0, 0, 0], ["Mn", "8f", 0.1855, 0.4991, 0.3822], ["O", "4e", 0, 0.339, 0.25], ["O", "8f", 0.1345, 0.1621, 0.9398], ["O", "8f", 0.1979, 0.3176, 0.6338]], "relaxed_in": "r²SCAN+U (U = 3 eV on Cu and 1.7 eV on Mn)", "starting_structure": "a calculated one from the Open Quantum Materials Database"}, "values": {"filled_shells": {"Cu 3d": {"electrons_per_atom": 9.2, "centre_eV": -3.28, "lower_mark_eV": -5.6, "upper_mark_eV": -1.4}, "Mn 3d": {"electrons_per_atom": 4.8, "centre_eV": -4.15, "lower_mark_eV": -6.4, "upper_mark_eV": -1.5}, "O 2p": {"electrons_per_atom": 5.0, "centre_eV": -3.21, "lower_mark_eV": -6.1, "upper_mark_eV": -0.7}}, "shares_within_0.3_eV_of_the_valence_band_top_percent": {"O 2p": 77, "Cu 3d": 12, "Mn 3d": 9, "the rest": 2}, "shares_within_0.3_eV_of_the_conduction_band_bottom_percent": {"Mn 3d": 51, "O 2p": 27, "Cu 3d": 12, "the rest": 10}, "shares_of_the_highest_filled_state_percent": {"O 2p": 74, "Cu 3d": 13, "Mn 3d": 11, "the rest": 3}, "shares_of_the_lowest_empty_state_percent": {"Mn 3d": 60, "O 2p": 24, "Cu 3d": 5, "the rest": 12}, "other_spins_edge_below_the_valence_band_top_eV": 0.19, "other_spins_edge_above_the_conduction_band_bottom_eV": 1.33, "top_and_bottom_have_opposite_spins": false}, "ground_state": {"method": "r²SCAN+U", "program": "our DFT code", "energy_above_hull_meV_per_atom": 82, "magnetic_order": "ferrimagnetic"}, "notes_on_the_results": {"notes": ["The remaining notes are on the crystal's structure and ground state.", "The electrons with a U may settle in several states, and this is the lowest that a search found in this cell."]}, "run_times": {"this_property": ["Our DFT code, r²SCAN+U single point with density of states (16 atoms, 144 k-points, 1,521-point k-mesh for the density of states, spin-polarised): 87 s on 16 vCPUs (AMD EPYC)."]}}